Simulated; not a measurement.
{"formula": "HfFe4Sn", "space_group": "F-43m", "property": "optical response and colour of a metal", "method": {"name": "r²SCAN", "program": "dft", "known_error": "In our tests on 21 metals, its reflectance near 633 nm missed the measured one by 4 percentage points in the median, but by 19 to 28 in copper, TiN and AuAl₂, and in an earlier test by 38 in VN."}, "notes": ["The spectrum is that of independent particles, without local fields or spin–orbit coupling. The free electrons' damping isn't calculated, but taken as 0.1 eV. The transitions between bands are smeared by 0.1 eV, and their lifetimes, which would smooth peaks and dips, are left out.", "A reflectance is a flat surface's at normal incidence, and the colour is that of its mirror reflection in daylight. They and ε are means over polarisations. The film is free-standing and has that mean ε, and the sunlight is AM1.5G. The sphere is far smaller than the wavelength, and a value for a range is a mean over photon energy.", "These are the figures of the magnetic order that is given, and can change much with that order. The plasma energy and colour can be far off if the moments are false.", "The lowest plasmon is taken as the first energy at which ε₁ rises through zero with an ε₂ under 2, or under 5 if that zero is sharp. The strongest peak of energy loss can lie far higher. Over 8 eV ε₁ often grazes zero, so the plasmon can be many eV wide, and another zero could have counted. Its energy hasn't been tested against measurement.", "The remaining notes are on the crystal's structure and ground state.", "r²SCAN puts the magnetic metals Cr, Fe and Co too low in energy beside many of their compounds, so one that has been made can seem unstable, most of all where that element is among its competing phases. r²SCAN puts grey tin, the reference for Sn, about 0.1 eV per atom too far below white tin, the metal (against the real difference in Mehl et al., arXiv:2010.07168). So a metal's formation energy can be about 0.1 eV too high for each Sn atom, as our fit to measured intermetallics also finds, with a wide scatter. That changes its energy above the hull only where elemental Sn is a competing phase.", "r²SCAN can give a metal moments that are too large, or that the real one lacks, and can choose the wrong order."], "structure": {"cell": {"a": 7.066}, "sites": [["Hf", "4a", 0, 0, 0], ["Fe", "16e", 0.6266, 0.6266, 0.6266], ["Sn", "4c", 0.25, 0.25, 0.25]], "relaxed_in": "r²SCAN", "starting_structure": "a calculated one from the Open Quantum Materials Database"}, "values": {"unscreened_plasma_energy_of_free_electrons_eV": 2.44, "lowest_plasmon_eV": 17.7, "interband_onset_eV": null, "reflectance_percent": {"450 nm": 52, "550 nm": 58, "633 nm": 61, "650 nm": 61}, "permittivity_at_633_nm": {"ε1": -1.4, "ε2": 31}, "interband_ε2": {"0.5 eV": 60, "0.75 eV": 49, "1 eV": 29, "1.25 eV": 28, "1.5 eV": 38, "2 eV": 29, "3 eV": 17, "5 eV": 9.5}, "plasmonic_quality_−ε1/ε2_at_633_nm": 0.05, "colour_CIELAB": {"L*": 81, "a*": 1, "b*": 6, "C*": 6}, "sunlight_absorbed_by_an_opaque_piece_percent": 42, "daylight_through_a_10_nm_film_percent": 19, "absorption_of_a_small_sphere_in_water_um2_per_um3": {"400 to 700 nm": 13, "700 to 1350 nm": 3.5}, "mean_interband_ε2_from_800_to_2500_nm": 40}, "ground_state": {"method": "r²SCAN", "program": "dft", "energy_above_hull_meV_per_atom": 14, "magnetic_order": "ferrimagnetic"}, "notes_on_the_results": {"notes": ["The mean ε₁ first rises through zero at 0.31 eV, but with an ε₂ of 70 that is too damped to count as a plasmon. The lowest zero that is sharp, or has little loss, is the plasmon at 17.70 eV.", "Up to 8 eV, the mean ε₂ of the transitions between bands has a local peak of 40 at 1.6 eV. It is already over 1 at 0.3 eV, the lowest energy that is looked at, so no onset is given. A clear window, in which it stays under 1 just above the plasmon, is looked for only where the plasmon lies under 5 eV.", "The absorption of a small sphere of it in water has no strong, clear peak between 0.5 and 5 eV, but rises to 54 μm² per μm³ by 5 eV. The sphere's plasmon needs ε₁ near −3.5 and a small ε₂."]}, "run_times": {"this_property": ["r²SCAN single point with independent-particle optics (6 atoms, 1,024 k-points, 111 bands, k·p interpolation between the k-points, spin-polarised): 87 s on 4 vCPUs (AMD EPYC)."]}}